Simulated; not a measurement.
{"material": "HfO2 with Sr on 3.12% of the cation sites and compensating vacancies on 1.56% of the O sites, stress-free", "wanted": "its permittivity, stiffness and piezoelectric constants", "series": ["Fluorite oxides with 1 Sr on cation sites and 1 anion vacancy, in a cell of 32 formula units, stress-free: the host changes", "HfO2 with 1 X on cation sites and 1 anion vacancy, in a cell of 32 formula units, stress-free: the element X changes", "HfO2 with n Sr on cation sites and n anion vacancies, in a cell of 32 formula units, stress-free: the number n changes"], "method": "Plane-wave PAW DFT in our DFT code, at 0 K, in a neutral periodic cell of 32 formula units, Hf31SrO63, with a smooth cutoff centred at 570 eV (510 in HSE06). Structures were searched with the learned potential PET-MAD, and relaxed on the forces of r²SCAN+rVV10. The cations are in one fixed quasi-random arrangement. Vacancies and guest anions are on the lowest sites that a search of each stress-free phase found. The search for the tetragonal phase leans against forms in which Hf and Zr lose their eighth bond, so such a form can lie lower. The cell's edges are relaxed and its angles held, but for the monoclinic one. Values in r²SCAN, PBEsol, LDA and HSE06 are each relaxed again in that functional, on its own lattice. Gaps are between the last filled and the first empty level on four k-points that include Γ, after a search for lower electronic states. Optical permittivities and Born charges are by perturbation theory, on k-points that our DFT code refines. The ions' harmonic response, the stiffness and the Berry phases are by finite differences on the k-point (¼, ¼, ¼), and in HSE06 on those four points.", "definitions": "Permittivities are relative and at fixed strain, stiffnesses are at fixed field, and piezoelectric constants are the proper ones. All are those of one domain, with no part from moving walls, hopping defects or a change of phase. Axes 1, 2 and 3 are x, y and z, which lie along or near each cell's a, b and c. In the polar phase a is the long axis, and c points along the polarisation as counted from the fluorite structure. The tetragonal phase has a cell like the fluorite's, and its fourfold axis is that of its largest shift, which is usually a. d33f is along c, with the plane across it clamped. A mean is a third of the trace. The effective polar frequency is that at which one vibration with all the Born charges' strength would give the ions' part of the permittivity. The shifts are means along axis 3, for a field or a strain along it, and linearity is tested only there. Coordinations are Hoppe's effective ones.", "known_errors": ["Mean errors of r²SCAN+rVV10 against measurements at room temperature, with marks that were set beforehand: monoclinic and polar fluorites' static permittivity, 17% on 4 values (mark 25%); bulk yttria-stabilised zirconia's static permittivity, 21% on 4 values (mark 20%) and 44% on 1 change with doping, which misses; doped tetragonal and cubic films' static permittivity, 41% on 6 values (mark 25%), which misses; yttria-stabilised zirconia's optical permittivity, 9% on 1 value (mark 10%).", "For HfO2 and its alloys alone, the sizes were off by these amounts: static permittivity −31 to +145% (8 values).", "For ZrO2 and its alloys alone, the sizes were off by these amounts: static permittivity −11 to +27% (6 values); optical permittivity +9% (1 value).", "Laboratories differ by up to about half on these permittivities. Stiffnesses, piezoelectric constants, strained films and uncompensated vacancies weren't checked against measurements.", "Against denser k-meshes, in one or two doped cells, the semilocal permittivities, stiffnesses and e33 moved by 0.2% at most, and the shears' e by under 2%, but the one k-point splits tetragonal HfO2's two equal principal values by up to 6%.", "In 16 polar cells VASP, along our DFT code's patterns of shifts, differed on average by 2.9% in the ions' part of ε33, 3.7% in e33 and 0.6% in C33.", "In 3 doped hafnias, the standard deviation between two or three quasi-random arrangements was 0 to 2% in the monoclinic phase's mean static permittivity, 1 to 5% in the polar one's, 18 to 39% in the tetragonal one's and 7 to 43% in e33.", "In 5 doped zirconias, the standard deviation between two or three quasi-random arrangements was 0 to 1% in the monoclinic phase's mean static permittivity, 1 to 10% in the polar one's, 2 to 7% in the tetragonal one's and 3 to 32% in e33."], "doubts": ["Some of these results are doubtful; see the notes after them."], "phases": {"polar orthorhombic (Pca2₁)": {"mean_static_permittivity": {"r²SCAN+rVV10": 21.0, "r²SCAN": 21.8, "PBEsol": 22.4, "LDA": 21.2, "HSE06": 21.0}, "static_permittivity_11_22_33": {"r²SCAN+rVV10": [18.9, 22.2, 22.0], "r²SCAN": [19.5, 23.1, 22.7], "PBEsol": [20.2, 24.1, 23.0], "LDA": [19.1, 22.8, 21.6], "HSE06": [18.8, 22.1, 22.2]}, "mean_optical_permittivity": {"r²SCAN+rVV10": 4.68, "r²SCAN": 4.65, "PBEsol": 5.08, "LDA": 5.1, "HSE06": 4.37}, "e33_C_per_m2": {"r²SCAN+rVV10": -1.39, "r²SCAN": -1.26, "PBEsol": -1.32, "LDA": -1.46, "HSE06": -1.27}, "e31_C_per_m2": {"r²SCAN+rVV10": -1.47, "r²SCAN": -1.74, "PBEsol": -1.44, "LDA": -1.16, "HSE06": -1.77}, "e32_C_per_m2": {"r²SCAN+rVV10": -1.54, "r²SCAN": -1.54, "PBEsol": -1.48, "LDA": -1.45, "HSE06": -1.49}, "e15_C_per_m2": {"r²SCAN+rVV10": -0.24, "r²SCAN": -0.31, "PBEsol": -0.23, "LDA": -0.15, "HSE06": -0.32}, "e24_C_per_m2": {"r²SCAN+rVV10": 0.55, "r²SCAN": 0.54, "PBEsol": 0.59, "LDA": 0.63, "HSE06": 0.45}, "d33_pm_per_V": {"r²SCAN+rVV10": -2.1, "r²SCAN": -1.6, "PBEsol": -2.0, "LDA": -2.6, "HSE06": -1.6}, "d31_pm_per_V": {"r²SCAN+rVV10": -2.2, "r²SCAN": -3.5, "PBEsol": -2.3, "LDA": -1.0, "HSE06": -3.7}, "d32_pm_per_V": {"r²SCAN+rVV10": -2.4, "r²SCAN": -2.3, "PBEsol": -2.4, "LDA": -2.4, "HSE06": -2.0}, "d15_pm_per_V": {"r²SCAN+rVV10": -2.6, "r²SCAN": -3.6, "PBEsol": -2.8, "LDA": -1.6, "HSE06": -3.9}, "d24_pm_per_V": {"r²SCAN+rVV10": 5.8, "r²SCAN": 5.8, "PBEsol": 6.8, "LDA": 6.8, "HSE06": 4.8}, "d33f_pm_per_V": {"r²SCAN+rVV10": -3.6, "r²SCAN": -3.25, "PBEsol": -3.55, "LDA": -3.81, "HSE06": -3.22}, "C11_C22_C33_GPa": {"r²SCAN+rVV10": [391, 390, 387], "r²SCAN": [367, 389, 389], "PBEsol": [372, 373, 371], "LDA": [408, 391, 384], "HSE06": [360, 396, 395]}, "C23_C13_C12_GPa": {"r²SCAN+rVV10": [126, 116, 150], "r²SCAN": [126, 108, 139], "PBEsol": [124, 115, 145], "LDA": [131, 131, 163], "HSE06": [126, 104, 136]}, "C44_C55_C66_GPa": {"r²SCAN+rVV10": [95, 91, 127], "r²SCAN": [93, 84, 122], "PBEsol": [87, 84, 120], "LDA": [92, 93, 129], "HSE06": [94, 83, 122]}, "Hill_bulk_and_shear_moduli_GPa": {"r²SCAN+rVV10": [217, 113], "r²SCAN": [210, 110], "PBEsol": [209, 105], "LDA": [226, 112], "HSE06": [209, 110]}, "gap_eV": {"r²SCAN+rVV10": 4.16, "r²SCAN": 4.21, "PBEsol": 3.69, "LDA": 3.64, "HSE06": 5.31}, "lattice_constants_A": {"r²SCAN+rVV10": [5.243, 5.022, 5.067], "r²SCAN": [5.259, 5.035, 5.083], "PBEsol": [5.24, 5.023, 5.065], "LDA": [5.193, 4.982, 5.02], "HSE06": [5.257, 5.041, 5.085]}, "what_explains_them_in_r²SCAN+rVV10": {"volume_per_cation_site_A3": 33.36, "density_g_per_cm3": 10.312, "by_element": {"Sr": {"coordination": 6.3, "bond_A": 2.435, "bader_charge_e": 1.59, "mean_born_charge_e": 2.65, "shift_against_O_pm_per_MV_per_cm": 0.7, "shift_against_O_pm_per_percent_of_strain": -2.26}, "Hf": {"coordination": 6.7, "bond_A": 2.128, "bader_charge_e": 2.73, "mean_born_charge_e": 5.17, "shift_against_O_pm_per_MV_per_cm": 0.72, "shift_against_O_pm_per_percent_of_strain": -1.01}, "O": {"coordination": 3.4, "bond_A": 2.129, "bader_charge_e": -1.37, "mean_born_charge_e": -2.59}}, "anions'_mean_polar_shift_A": 0.282, "vacancies'_and_guest_anions'_sites": [{"what": "anion vacancy", "bonded_sites": ["Hf", "Hf", "Sr"], "nearest_dopant_A": 2.0}], "effective_polar_frequency_per_cm": 306, "ions'_part_of_the_permittivity_33": {"linear": 17.4, "between fields of ±1 MV/cm": 17.4}, "with_the_ions_clamped": {"e33_C_per_m2": 0.58, "C33_GPa": 441}, "ions'_part_of_e33_C_per_m2": {"linear": -1.97, "between strains of ±0.5%": -1.97}}}, "tetragonal (P4₂/nmc)": {"mean_static_permittivity": {"r²SCAN+rVV10": 29.2, "PBEsol": 29.0, "LDA": 29.8}, "static_permittivity's_principal_values": {"r²SCAN+rVV10": [23.2, 29.4, 35.0], "PBEsol": [23.5, 30.7, 32.8], "LDA": [24.3, 30.2, 34.9]}, "mean_optical_permittivity": {"r²SCAN+rVV10": 4.68, "PBEsol": 5.07, "LDA": 5.1}, "Hill_bulk_and_shear_moduli_GPa": {"r²SCAN+rVV10": [206, 72]}, "gap_eV": {"r²SCAN+rVV10": 4.77, "PBEsol": 4.2, "LDA": 4.18}, "lattice_constants_A": {"r²SCAN+rVV10": [5.181, 5.072, 5.084], "PBEsol": [5.167, 5.081, 5.085], "LDA": [5.114, 5.038, 5.039]}, "share_of_Hf_and_Zr_with_eight_bonds_of_those_that_vacancies_allow": {"r²SCAN+rVV10": 0.29, "PBEsol": 0.26, "LDA": 0.33}, "no_value": {"r²SCAN": "It relaxed to a structure nearer to the polar phase. It ended 0.10 Å rms from the pure polar phase, with 0 atoms over 0.7 Å from its sites, and 8% of the way to the antipolar phase.", "HSE06": "It relaxed to a structure nearer to the polar phase. It ended 0.10 Å rms from the pure polar phase, with 0 atoms over 0.7 Å from its sites, and 8% of the way to the antipolar phase."}, "what_explains_them_in_r²SCAN+rVV10": {"volume_per_cation_site_A3": 33.4, "density_g_per_cm3": 10.3, "by_element": {"Sr": {"coordination": 7.6, "bond_A": 2.524, "bader_charge_e": 1.6, "mean_born_charge_e": 2.6, "shift_against_O_pm_per_MV_per_cm": 1.05}, "Hf": {"coordination": 6.6, "bond_A": 2.129, "bader_charge_e": 2.73, "mean_born_charge_e": 5.2, "shift_against_O_pm_per_MV_per_cm": 1.2}, "O": {"coordination": 3.3, "bond_A": 2.133, "bader_charge_e": -1.37, "mean_born_charge_e": -2.6}}, "largest_shear_stress_that_the_held_shape_leaves_GPa": 1.5, "anions'_mean_tetragonal_shift_along_a_b_c_A": [0.25, 0.01, 0.02], "vacancies'_and_guest_anions'_sites": [{"what": "anion vacancy", "bonded_sites": ["Hf", "Hf", "Hf", "Sr"], "nearest_dopant_A": 2.1}], "effective_polar_frequency_per_cm": 249, "ions'_part_of_the_permittivity_33": {"linear": 28.7, "between fields of ±1 MV/cm": 29.2}}}, "monoclinic (P2₁/c)": {"mean_static_permittivity": {"r²SCAN+rVV10": 17.4, "r²SCAN": 17.8, "PBEsol": 18.4, "LDA": 17.5, "HSE06": 17.1}, "static_permittivity's_principal_values": {"r²SCAN+rVV10": [14.5, 18.3, 19.4], "r²SCAN": [14.9, 18.7, 19.9], "PBEsol": [15.3, 19.2, 20.6], "LDA": [14.4, 18.3, 19.7], "HSE06": [14.6, 17.8, 19.0]}, "mean_optical_permittivity": {"r²SCAN+rVV10": 4.53, "r²SCAN": 4.5, "PBEsol": 4.89, "LDA": 4.93, "HSE06": 4.22}, "Hill_bulk_and_shear_moduli_GPa": {"r²SCAN+rVV10": [184, 98]}, "gap_eV": {"r²SCAN+rVV10": 4.3, "r²SCAN": 4.38, "PBEsol": 3.81, "LDA": 3.74, "HSE06": 5.48}, "lattice_constants_A": {"r²SCAN+rVV10": [5.272, 5.1, 5.198], "r²SCAN": [5.305, 5.124, 5.197], "PBEsol": [5.285, 5.11, 5.189], "LDA": [5.227, 5.06, 5.155], "HSE06": [5.314, 5.139, 5.19]}, "what_explains_them_in_r²SCAN+rVV10": {"angles_deg": [90.0, 90.0, 99.1], "volume_per_cation_site_A3": 34.5, "density_g_per_cm3": 9.971, "by_element": {"Sr": {"coordination": 5.6, "bond_A": 2.388, "bader_charge_e": 1.59, "mean_born_charge_e": 2.68, "shift_against_O_pm_per_MV_per_cm": 0.61}, "Hf": {"coordination": 6.6, "bond_A": 2.123, "bader_charge_e": 2.72, "mean_born_charge_e": 5.11, "shift_against_O_pm_per_MV_per_cm": 0.51}, "O": {"coordination": 3.4, "bond_A": 2.127, "bader_charge_e": -1.36, "mean_born_charge_e": -2.56}}, "largest_shear_stress_that_the_held_shape_leaves_GPa": 0.4, "vacancies'_and_guest_anions'_sites": [{"what": "anion vacancy", "bonded_sites": ["Hf", "Hf", "Sr"], "nearest_dopant_A": 2.1}], "effective_polar_frequency_per_cm": 339, "ions'_part_of_the_permittivity_33": {"linear": 13.6, "between fields of ±1 MV/cm": 13.7}}}}, "changes": {"from": "HfO2, stress-free", "the polar phase's mean static permittivity": {"r²SCAN+rVV10": 0.1, "r²SCAN": 0.2, "PBEsol": 0.1, "LDA": 0.1, "HSE06": 0.2, "methods_agree_on_the_sign": "too close to tell"}, "the polar phase's e33, in C/m²": {"r²SCAN+rVV10": 0.01, "r²SCAN": 0.01, "PBEsol": 0.02, "LDA": 0.01, "HSE06": 0.03, "methods_agree_on_the_sign": "too close to tell"}, "the polar phase's d33 with its plane clamped, in pm/V": {"r²SCAN+rVV10": -0.18, "r²SCAN": -0.15, "PBEsol": -0.13, "LDA": -0.17, "HSE06": -0.11, "methods_agree_on_the_sign": "yes"}, "the tetragonal phase's mean static permittivity": {"r²SCAN+rVV10": -50.4, "PBEsol": -56.4, "LDA": -26.4, "methods_agree_on_the_sign": "yes"}, "the monoclinic phase's mean static permittivity": {"r²SCAN+rVV10": 0.1, "r²SCAN": 0.2, "PBEsol": 0.2, "LDA": 0.0, "HSE06": 0.1, "methods_agree_on_the_sign": "too close to tell"}}, "r²SCAN+rVV10_structure_of_the_polar_phase": {"cell_A": [[10.487, 0.0, 0.0], [0.0, 10.045, 0.0], [0.0, 0.0, 10.133]], "fractional_positions": {"Sr": "0.9997 0.0127 0.0024", "Hf": "0.9814 0.9898 0.5012; 0.0138 0.7596 0.7537; 0.0143 0.7574 0.2492; 0.9827 0.4852 0.9973; 0.9811 0.4957 0.5033; 0.0150 0.2601 0.7432; 0.0100 0.2674 0.2695; 0.7671 0.9886 0.7487; 0.7658 0.9891 0.2486; 0.7380 0.7612 0.0015; 0.7328 0.7595 0.5002; 0.7649 0.4897 0.7509; 0.7648 0.4923 0.2480; 0.7290 0.2557 0.9995; 0.7288 0.2558 0.4990; 0.4827 0.9877 0.0002; 0.4812 0.9884 0.5008; 0.5175 0.7577 0.7507; 0.5160 0.7586 0.2505; 0.4885 0.4945 0.9988; 0.4828 0.4913 0.4980; 0.5169 0.2569 0.7477; 0.5148 0.2568 0.2499; 0.2638 0.9853 0.7536; 0.2638 0.9870 0.2540; 0.2340 0.7547 0.9996; 0.2304 0.7579 0.5009; 0.2662 0.4933 0.7460; 0.2653 0.4909 0.2468; 0.2520 0.2630 0.9886; 0.2351 0.2566 0.4976", "O": "0.8645 0.8508 0.8706; 0.8810 0.8523 0.6240; 0.8670 0.8554 0.3779; 0.8739 0.8414 0.1320; 0.9336 0.5843 0.8197; 0.8141 0.5898 0.5707; 0.9317 0.5871 0.3211; 0.8145 0.5822 0.0653; 0.8668 0.3483 0.8755; 0.8806 0.3557 0.6242; 0.8639 0.3554 0.3782; 0.8881 0.3488 0.1271; 0.9282 0.0920 0.7869; 0.8097 0.0840 0.5556; 0.9374 0.0867 0.3083; 0.8023 0.0950 0.0766; 0.6158 0.8947 0.8769; 0.6303 0.8939 0.6250; 0.6148 0.8934 0.3757; 0.6300 0.8958 0.1255; 0.6823 0.6583 0.8187; 0.5643 0.6598 0.5678; 0.6826 0.6588 0.3193; 0.5672 0.6605 0.0710; 0.6162 0.3946 0.8730; 0.6315 0.3939 0.6243; 0.6147 0.3944 0.3739; 0.6342 0.3925 0.1247; 0.6788 0.1573 0.8192; 0.5627 0.1583 0.5697; 0.6801 0.1596 0.3191; 0.5540 0.1617 0.0671; 0.3702 0.8521 0.8767; 0.3801 0.8541 0.6275; 0.3661 0.8518 0.3772; 0.3850 0.8558 0.1260; 0.4332 0.5903 0.8194; 0.3159 0.5894 0.5684; 0.4309 0.5870 0.3157; 0.3153 0.5831 0.0673; 0.3718 0.3579 0.8684; 0.3834 0.3534 0.6208; 0.3640 0.3542 0.3704; 0.3872 0.3563 0.1210; 0.4243 0.0940 0.8253; 0.3129 0.0886 0.5721; 0.4303 0.0886 0.3210; 0.2948 0.0865 0.0706; 0.1279 0.8814 0.8701; 0.1288 0.8968 0.6247; 0.1150 0.8932 0.3774; 0.1423 0.8760 0.1345; 0.1806 0.6525 0.8208; 0.0652 0.6602 0.5728; 0.1830 0.6558 0.3242; 0.0701 0.6440 0.0766; 0.1212 0.3917 0.8756; 0.1341 0.3935 0.6238; 0.1163 0.3999 0.3767; 0.1313 0.3551 0.1227; 0.1709 0.1510 0.8339; 0.0629 0.1658 0.5588; 0.1788 0.1585 0.3169"}}, "notes_on_the_results": {"doubts": ["In every method the tetragonal cell has distorted with the cell's own period, and only 26 to 33% of the Hf and Zr that could have eight bonds keep them. That can halve its permittivity.", "The tetragonal phase's atoms moved further after its cell was relaxed, which leaves a stress of 0.6 GPa in r²SCAN+rVV10."]}, "run_times": ["one phase's search with PET-MAD, and its r²SCAN+rVV10 relaxations in our DFT code, 6 runs (95 atoms): 542 to 3,605 s each on 4 vCPUs (AMD EPYC).", "r²SCAN+rVV10 relaxations and responses to fields and strains, for 3 phases, in our DFT code (95 atoms): 3,028 s on 16 vCPUs (AMD EPYC).", "the phases relaxed again in r²SCAN, in our DFT code, with steps from PET-MAD (95 atoms): 269 s on 8 vCPUs (AMD EPYC).", "r²SCAN relaxations and responses to fields and strains, for 2 phases, in our DFT code (95 atoms): 1,494 s on 16 vCPUs (AMD EPYC).", "the phases relaxed again in PBEsol, in our DFT code, with steps from PET-MAD (95 atoms): 137 s on 8 vCPUs (AMD EPYC).", "PBEsol relaxations and responses to fields and strains, for 3 phases, in our DFT code (95 atoms): 1,097 s on 16 vCPUs (AMD EPYC).", "the phases relaxed again in LDA, in our DFT code, with steps from PET-MAD (95 atoms): 163 s on 8 vCPUs (AMD EPYC).", "LDA relaxations and responses to fields and strains, for 3 phases, in our DFT code (95 atoms): 1,155 s on 16 vCPUs (AMD EPYC).", "HSE06 relaxations and responses to fields and strains, for 3 phases, in our DFT code (95 atoms): 465 s on one H200."]}